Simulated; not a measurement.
{"formula": "In2S3", "space_group": "C2/m", "property": "band gap under pressure", "method": {"name": "r²SCAN, from cells of slightly less and more volume with the shape and atoms relaxed, at 0 K", "program": "dft", "known_error": "In our tests of r²SCAN on nine mostly stiff crystals without moments, the gap's dE/d ln V was on average 1.0 eV from the measured one and its dE/dP 7 meV per GPa, though a soft crystal's error per GPa can be many times that."}, "structure": {"cell": {"a": 16.496, "b": 3.947, "c": 7.531, "beta": 102.71}, "sites": [["In", "4i", 0.0883, 0, 0.3036], ["In", "4i", 0.3369, 0, 0.1858], ["S", "4i", 0.1713, 0, 0.0598], ["S", "4i", 0.1825, 0, 0.6063], ["S", "4i", 0.4989, 0, 0.2462]], "relaxed_in": "r²SCAN", "starting_structure": "a calculated one from the Open Quantum Materials Database"}, "values": {"gap_slope_with_pressure_meV_per_GPa": 88.1, "gap_slope_with_log_volume_eV": -5.3, "least_direct_gap_slope_with_log_volume_eV": -5.25, "hydrostatic_bulk_modulus_GPa": 60.2}, "measured": ["Measured on In2S3 (I41/amd): bulk modulus 57 GPa (powder, 300 K, synchrotron X-ray diffraction in a diamond anvil cell).", "Measured on In2S3 (I41/amd): bulk modulus 63 GPa (powder, high-pressure X-ray diffraction).", "Measured on In2S3 (spinel, Fd-3m): pressure slope of the gap 76 meV/GPa (298 K, indirect gap, optical absorption)."], "ground_state": {"method": "r²SCAN", "program": "dft", "energy_above_hull_meV_per_atom": 30, "band_gap_eV": 0.92, "magnetic_order": "none"}, "notes_on_the_results": {"notes": ["With 2% less and more volume (steps of 0.02 in ln V), and the shape and atoms relaxed, the pressure changes by +1.26 and −1.15 GPa, which is a bulk modulus of 60.2 GPa. Each 1% of volume changes a by 0.47%, b by 0.23% and c by 0.30%, and the angles too.", "The r²SCAN gap changes by +104 meV when squeezed and by −108 meV when stretched, so dE/d ln V is −5.30 eV and dE/dP is 88.1 meV per GPa.", "The least direct gap changes by +104 meV when squeezed and by −106 meV when stretched, so its dE/d ln V is −5.25 eV and its dE/dP is 87.2 meV per GPa.", "The remaining notes are on the crystal's structure and ground state.", "The crystal lies 30 meV per atom above another structure of this formula, a measured one (COD 4000813) in space group I4_1/amd.", "At its size, the gap in r²SCAN is typically 20 to 40% too narrow, by our tests, and can be under half the real one."]}, "run_times": {"this_property": ["r²SCAN relaxation in a fixed cell, 7 runs (10 atoms, 160 k-points): from 10 s (3 steps) to 16 s (5 steps) on 16 vCPUs (AMD EPYC), summing to 94 s.", "r²SCAN single point with band energies, 3 runs (10 atoms): from 11 s (36 k-points, bands at 48 k-points) to 14 s (96 k-points, bands at 29 k-points) on 4 vCPUs (AMD EPYC), summing to 37 s.", "Together these used 28 vCPU-minutes."]}}